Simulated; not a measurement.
{"material": "amorphous C₉₅H₅ at 3.186 g/cm³", "nominal_atomic_percent": {"C": 95.0, "H": 5.0}, "how_its_cells_were_made": "Learned potentials (NEPs) cooled 6 melts of about 104 atoms (starting temperature 4000 K) at 35 to 560 K/ps, at the stated density. Of several coolings of each, the amorphous one of lowest energy was annealed by the learned potential PET-MAD. The amorphous ones were 6 from NEP89. VASP, in r²SCAN+rVV10 without spin, then relaxed each glass's atoms at 0 K. Springs hindered gas molecules from forming while it was hot. The density is an input. So fast a quench leaves far more dangling bonds than a real film has, and the composition may really crystallise or unmix.", "cell": "Number 3 of 6. One cell's values scatter about the glass's.", "atoms_in_the_cell": {"C": 99, "H": 6}, "structure": {"method": "A learned potential's quench, last relaxed in r²SCAN+rVV10 by our DFT code.", "cubic_cell_side_angstrom": 8.54, "positions_angstrom": {"C": [[5.13, 6.75, 0.98], [0.18, 0.15, 6.74], [3.94, 3.95, 7.87], [8.26, 1.22, 0.39], [0.89, 3.83, 7.94], [8.39, 0.07, 4.29], [3.08, 5.86, 2.69], [1.2, 5.54, 4.25], [7.75, 2.5, 4.95], [4.84, 1.25, 3.85], [4.79, 3.94, 3.58], [1.75, 1.16, 2.94], [7.26, 3.1, 2.32], [5.39, 3.95, 1.3], [0.93, 5.0, 1.71], [2.0, 1.33, 5.36], [0.57, 3.82, 0.87], [1.73, 0.53, 1.61], [7.63, 6.28, 7.48], [7.97, 1.88, 2.7], [7.27, 8.09, 2.07], [1.44, 2.78, 1.41], [5.59, 1.05, 7.48], [8.04, 3.33, 7.22], [6.53, 5.2, 7.83], [1.19, 3.45, 3.53], [4.46, 6.91, 4.89], [5.1, 7.14, 3.49], [3.9, 2.92, 7.06], [0.13, 6.1, 1.18], [7.48, 0.92, 1.65], [4.63, 1.46, 5.3], [4.66, 8.45, 7.79], [2.85, 7.32, 0.45], [0.92, 2.32, 2.74], [4.35, 7.94, 0.65], [2.28, 8.02, 7.88], [3.55, 3.3, 2.96], [6.34, 4.57, 5.43], [6.66, 6.1, 5.23], [4.89, 0.1, 3.08], [5.98, 1.39, 1.26], [8.45, 2.47, 6.14], [7.94, 8.07, 5.64], [3.27, 0.54, 5.77], [4.87, 2.53, 3.13], [3.81, 5.49, 5.11], [2.6, 2.84, 5.22], [2.69, 5.17, 4.07], [2.34, 7.82, 4.07], [5.8, 1.06, 6.06], [0.38, 6.31, 8.22], [2.46, 5.08, 1.55], [7.67, 3.5, 0.93], [2.39, 7.15, 2.84], [7.51, 2.45, 8.4], [3.17, 5.63, 6.4], [1.82, 5.7, 6.48], [5.19, 6.04, 8.07], [2.94, 3.58, 1.62], [4.58, 6.15, 2.4], [0.52, 4.68, 3.19], [1.68, 2.12, 7.77], [4.04, 3.52, 0.67], [8.09, 0.05, 8.03], [2.52, 3.61, 3.98], [3.15, 1.87, 7.76], [2.7, 5.75, 0.18], [7.21, 5.81, 1.44], [0.97, 1.48, 6.49], [7.55, 4.28, 3.27], [7.6, 7.69, 3.31], [4.77, 4.23, 5.03], [6.64, 6.58, 3.75], [1.23, 1.54, 0.6], [3.85, 5.39, 7.72], [0.76, 5.87, 5.5], [6.97, 7.5, 8.09], [6.71, 4.62, 0.64], [0.89, 7.77, 7.76], [6.61, 7.13, 1.07], [4.73, 0.5, 1.63], [7.95, 6.49, 5.92], [5.34, 4.88, 2.57], [7.19, 3.77, 4.57], [3.3, 0.41, 7.28], [4.08, 2.9, 5.64], [1.41, 0.42, 4.18], [7.77, 1.44, 4.06], [5.67, 7.12, 5.83], [6.74, 5.42, 2.81], [3.29, 7.83, 5.03], [2.16, 7.82, 1.64], [6.43, 8.4, 5.52], [1.45, 5.36, 7.82], [5.83, 2.69, 2.02], [5.51, 7.28, 7.31], [6.19, 1.75, 8.41], [6.68, 4.11, 6.84]], "H": [[3.92, 1.23, 1.56], [2.01, 3.42, 5.93], [2.78, 1.46, 3.1], [0.37, 7.0, 1.71], [6.31, 0.03, 4.47], [5.97, 3.33, 7.04]]}}, "density": {"method": "It's an input.", "g_per_cm3": 3.19}, "pressure": {"method": "The static pressure at that density, in r²SCAN+rVV10 by our DFT code.", "known_error": "It was within 1.5 GPa of VASP's in 19 films. It depends on the quench, and isn't a prediction of a deposited film's stress.", "caution": "Some of these results are doubtful; see the notes after them.", "gpa": 16.2, "notes_on_the_results": {"caution": ["At this density the quenched network is strongly compressed, so the values below aren't those of a film that is free of stress."]}}, "thermal_conductivity": {"method": "Calculated by the harmonic theory of Allen and Feldman, in r²SCAN+rVV10 without spin, by our plane-wave PAW DFT code. That relaxed the cell's atoms again at its volume, to 0.003 eV/Å, and found its force constants by perturbation theory, at 500 eV and the k-point (¼, ¼, ¼). They were interpolated to 4×4×4 wavevectors. The long-ranged forces of the Born charges are left out in this cell, where the filled and empty levels at that k-point, which may be a defect's, lie within 0.5 eV, and the levels there are smeared by 0.05 eV. A mode's diffusivity sums its couplings to the others by the heat flux, and we gave that sum's delta function a Gaussian's standard deviation of 3.1 meV, which is four spacings of the lower half of the modes. The modes have Bose–Einstein statistics, and the structure is frozen at every temperature. Anharmonicity, the long free paths of sound waves, any electrons' heat and a film's interfaces are left out.", "known_error": "It failed its check, and can read far too low. For 17 films of silicon nitride, silicon and carbon at room temperature, it gave a median 0.7 of the measured value, and 0.4 to 1.0 for eight in ten. It told them apart no better than one constant does. Hydrogenated silicon came out at a third of the measured value, and a bulk diamond-like carbon at under a tenth. Three carbon films read 0.8 to 1.5 at room temperature, and 0.4 to 0.9 at 100 K.", "cautions": ["Some of these results are doubtful; see the notes after them."], "at_300_k_w_per_m_k": 2.23, "along_x_y_and_z_at_300_k_w_per_m_k": [1.98, 2.14, 2.57], "by_temperature_w_per_m_k": {"100 K": 0.419, "150 K": 0.856, "200 K": 1.34, "250 K": 1.81, "300 K": 2.23, "400 K": 2.88, "500 K": 3.32, "600 K": 3.61}, "notes_on_the_results": {"cautions": ["In this cell, halving or doubling the Gaussian changes the value at 300 K by 13%.", "In this cell, halving or doubling the Gaussian changes the value at 100 K by 45%."]}}, "run_times": ["r²SCAN+rVV10 relaxation, perturbation theory and Allen–Feldman sums in our DFT code (105 atoms): 332 s on 16 vCPUs (AMD EPYC)."]}